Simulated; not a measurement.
{"formula": "TaNiPd", "space_group": "Cmcm", "property": "electric field gradients and quadrupole couplings", "method": {"name": "r²SCAN", "program": "our DFT code", "known_error": "In our tests on 74 crystals, 83 quadrupole couplings of various elements lay typically 10% from the measured ones, and within 25% four times in five, though small ones can be far off."}, "notes": ["The gradients are for atoms at rest. Vzz is the tensor's principal value of largest size. A coupling is the size of eQVzz/h, for the isotope's tabulated quadrupole moment Q (Stone, IAEA, INDC(NDS)-0833, 2021).", "Spin–orbit coupling is left out, which can move the gradients at and beside Ta. In our tests it moved some heavy elements' by next to nothing, and Bi's in Bi₂Se₃ by over half.", "The gradient at Pd is what is left of large parts that cancel. In our repeats of gradients over 0.3 × 10²¹ V/m² that passed our other checks, our DFT code's and VASP's sizes differed by over a quarter at 3 of 36 sites of Pd and 12 of 55 of Pt.", "The gradient at Ni is less sure than the known error says. In our repeats of gradients over 0.3 × 10²¹ V/m² that passed our other checks, our DFT code's and VASP's sizes differed by over a quarter at 17 of 48 sites of Ni and 12 of 44 of Ir, against 4% of all others."], "caution": "Some of these results are doubtful; see the notes after them.", "structure": {"cell": {"a": 2.834, "b": 13.736, "c": 4.356}, "sites": [["Ta", "4c", 0, 0.1018, 0.25], ["Ni", "4c", 0, 0.4477, 0.25], ["Pd", "4c", 0, 0.7813, 0.25]], "relaxed_in": "r²SCAN", "starting_structure": "a calculated one from the Alexandria database"}, "values": {"sites": {"Ta": {"Vzz_1e21_V_per_m2": 7.1, "asymmetry": 0.31, "isotope": "181Ta", "quadrupole_coupling_size_MHz": 544, "highest_NQR_line_MHz": 115}, "Ni": {"Vzz_1e21_V_per_m2": -1.93, "asymmetry": 0.28, "Vzz_axis": "along c", "isotope": "61Ni", "quadrupole_coupling_size_MHz": 7.58, "highest_NQR_line_MHz": 3.84}, "Pd": {"Vzz_1e21_V_per_m2": -4.44, "asymmetry": 0.11, "isotope": "105Pd", "quadrupole_coupling_size_MHz": 70.9, "highest_NQR_line_MHz": 21.2}}}, "ground_state": {"method": "r²SCAN", "program": "our DFT code", "energy_above_hull_meV_per_atom": 34, "magnetic_order": "none"}, "notes_on_the_results": {"notes": ["By Löwdin's projections, Ni's d orbitals hold 8.79 electrons, and dxy + dx²−y² − (dxz + dyz)/2 − dz² is +0.04, with z along the axis of Vzz. These counts move charge from anions to cations, so they compare only between sites with like neighbours, and to about 0.03 electron. A positive imbalance makes Vzz more positive, but uneven p orbitals, which aren't counted, often outweigh it.", "At Ta and Pd, a coarser mesh of k-points may change the gradient by up to a quarter, or by 0.04 × 10²¹ V/m² where it is small."]}, "run_times": {"this_property": ["Our DFT code, r²SCAN single point with electric field gradients (6 atoms, 4,800 k-points): 20 s on 16 vCPUs (AMD EPYC).", "Our DFT code, r²SCAN single point with electric field gradients (6 atoms, 2,304 k-points): 30 s on 4 vCPUs (AMD EPYC).", "Our DFT code, r²SCAN single point (6 atoms, 1,080 k-points): 27 s on 4 vCPUs (AMD EPYC).", "Together these used 9.1 vCPU-minutes."]}}